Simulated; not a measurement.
{"formula": "Mg2AlCr3S8", "space_group": "R-3m", "property": "altermagnetism and spin splitting", "method": {"name": "r²SCAN", "program": "dft", "known_error": "Its classing of a given order agreed with a second analysis for all 137 antiferromagnets in our tests, so it is as sure as the calculated order and structure."}, "notes": ["The remaining notes are on the crystal's structure and ground state.", "r²SCAN can choose the wrong magnetic order, or give one to a crystal that really has none."], "caution": "The crystal's structure or ground state is in some doubt; see the notes after the results.", "values": {"is_altermagnet": false, "largest_spin_moment_within_a_sphere_μB": 2.79}, "structure": {"cell": {"a": 7.209, "c": 17.569}, "sites": [["Mg", "6c", 0, 0, 0.3759], ["Al", "3a", 0, 0, 0], ["Cr", "9d", 0.5, 0, 0.5], ["S", "6c", 0, 0, 0.2377], ["S", "18h", 0.1499, 0.8501, 0.0872]], "relaxed_in": "r²SCAN", "starting_structure": "a calculated one from the Materials Project"}, "ground_state": {"method": "r²SCAN", "program": "dft", "energy_above_hull_meV_per_atom": 1, "magnetic_order": "antiferromagnetic"}, "notes_on_the_results": {"notes": ["In the calculated order, spins are parallel out to 3.60 Å, and opposed in all of the Cr–Cr pairs at 6.22 Å and in none at 6.24 Å. The real crystal's pattern can be another.", "It isn't an altermagnet, since a translation takes one spin's atoms to the other's, which makes the two spins' bands the same at every k-point. None of the orders that were searched is one.", "The remaining notes are on the crystal's structure and ground state.", "Without a U, the gap in r²SCAN of a compound with moments on an open d shell can be several times too narrow."]}}